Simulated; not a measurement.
{"formula": "HfO2", "space_group": "Pca2_1", "property": "point defect", "of": {"defect": "Al on Hf's site"}, "method": {"name": "r²SCAN supercell at one k-point, searched from several starting structures in PBEsol, relaxed in VASP, given its energies by single points in our DFT code, corrected for its size, and set against HSE06's band edges, with VASP's changes of energy in a larger supercell of 192 atoms", "program": "VASP 6.6.1 for the supercells' structures, with our DFT code for their energies, our DFT code for the band edges and the permittivity, and pydefect 0.10.1 for the correction", "known_error": "Twenty-four acceptors' levels were 0.26 eV from measured ones on average, and mostly too deep; formation energies were 0.5 eV off for Schottky and Frenkel pairs, nearly all in halides, and a like calculation of neutral oxygen vacancies was 0.8 eV off; those tests had no larger supercell, with which 21 acceptors' error fell from 0.22 to 0.16 eV. All those tests but the oxygen vacancies' had VASP's energies for the supercells, and not our DFT code's. The cells weren't relaxed again in our DFT code, which would usually change the energies only slightly. A capture's relaxation and emission peak are more sensitive to that."}, "notes": ["Charges from +1 to −1 were calculated, in a supercell of 96 atoms whose images lie 10.5 Å apart. There, at one mean-value k-point, away from Γ, VASP relaxed 25 defect structures with PBEsol, and then, with r²SCAN, the best at each charge that the defect held. A relaxation stops, often at its first step in the second functional, once it is predicted to gain under 4 meV more in the first or 8 meV in the second, and that gain is counted. One that runs out of steps may have up to 50 meV left. The size correction (after Kumagai and Oba) uses a static permittivity of 19 to 24 by axis.", "This Al has no valence electron left to give once the defect's charge is −1, so at +1 the further holes are on the host's atoms, some of which may have formed a new bond. Only the nearest neighbours are listed, so longer bonds may be left out. HSE06 often makes so wide a gap too narrow, by a few tenths of an eV or, in the widest, by over 2 eV, so levels may lie further from one edge or both than is given, and one just inside the true gap may be missed. The edges' error also passes into the formation energies of charged states, and of those with a shallow or localised carrier.", "The remaining notes are on the crystal's structure and ground state.", "The gap in r²SCAN is typically 20 to 30% too narrow, by our tests."], "values": {"host_band_gap_eV": 6.08, "stable_charges": [1, -1], "further_charges_may_be_stable": true, "transition_levels": [{"charges": "+1/-1", "above_valence_band_eV": 1.14, "below_conduction_band_eV": 4.95}], "formation_energy_with_fermi_level_at_valence_band_top_eV": {"+1": 1.54, "0": 2.75, "-1": 3.81}, "formation_energy_with_fermi_level_in_mid_gap_eV": 0.77, "growth_for_these_energies": {"favours_the_defect": "most", "chemical_potentials_from_elements_at_0_K_eV": {"Al": -6.62, "Hf": -9.14}, "in_equilibrium_with": ["O₂ gas at 1000 K and 1 bar", "solid Al₂O₃ from the Materials Project"]}, "capture_of_a_carrier": {"charge_before": 0, "captures": "electron", "zero_phonon_line_eV": 5.02, "relaxation_energy_eV": 1.31, "mean_phonon_energy_meV": 54, "huang_rhys_factor": 24.4, "classical_barrier_to_nonradiative_capture_eV": 2.63, "emission_peak_if_radiative_eV": 3.71, "emission_width_at_300_K_eV": 0.71}}, "structure": {"cell": {"a": 5.247, "b": 5.031, "c": 5.06}, "sites": [["Hf", "4a", 0.0325, 0.233, 0], ["O", "4a", 0.133, 0.43, 0.3602], ["O", "4a", 0.2321, 0.9611, 0.7499]], "relaxed_in": "r²SCAN", "starting_structure": "a calculated one from the Materials Project"}, "ground_state": {"method": "r²SCAN", "program": "our DFT code", "energy_above_hull_meV_per_atom": 20, "magnetic_order": "none"}, "notes_on_the_results": {"notes": ["Aligned by the mean electrostatic potential, HSE06's valence-band top lies 0.71 eV below r²SCAN's, and its conduction-band bottom 0.47 eV above r²SCAN's, whose gap is 4.90 eV with the supercell's settings. These values leave out spin–orbit coupling, which narrows the ground state's gap by 0.05 eV. Unless it is said below, a deep level stays put while those edges move, so its depth changes by that edge's shift.", "The formation energies and levels are from single points in our DFT code with r²SCAN, at the same k-point, on the structures that VASP relaxed: the perfect cell's and the defect's at charges of +1, 0 and −1. The elements' energies are our DFT code's too, as the chemical potentials are. The structures, the spins, the orbitals that decide which states count, the changes in the larger supercell and the relaxation that follows a capture are VASP's. So are r²SCAN's own gap and band edges above, and the energy by which the perfect crystal traps a carrier, which therefore compares only roughly with the energies here.", "With r²SCAN, VASP also relaxed the states that are stable or nearly so in a larger supercell, of 192 atoms whose images lie 14.3 Å apart, and corrected them likewise. That changed their energies by +0.01 eV at +1, +0.02 eV at 0 and +0.03 eV at −1. The results include those changes, while the structures, the relaxation that follows a capture and any other state's energy are the first cell's. Counting from the valence-band top, the first cell alone gave (+1/−1) at 1.13 eV.", "The level (+1/−1) takes more than one electron at once, but there the charge 0 lies 0.07 eV higher, so near that a negative U isn't shown.", "At a charge of −1, it has 6 O at 1.91 to 2.14 Å, where Hf had 7 O at 2.03 to 2.24 Å (of which 1 O is now 2.82 Å away), and lies 0.3 Å off the site. At a charge of +1, it has 6 O at 1.83 to 2.23 Å, where Hf had 7 O at 2.03 to 2.24 Å (of which 1 O is now 2.72 Å away), and lies 0.4 Å off the site, and one O atom has moved 1.0 Å off its site.", "At a charge of 0 the defect can capture an electron from the conduction-band bottom, which frees 5.02 eV. The atoms then move, by 2.8 amu^½ Å in mass-weighted distance, and give 1.31 eV to phonons, so the emission peaks at 3.71 eV. Of that relaxation, 0.33 eV is the correction for the cell's size, mostly for the ions' polarisation beyond it. The motion and its forces are only those within the cell. By the forces that set off that motion, the phonons' mean energy is 54 meV, and so the Huang–Rhys factor is 24. That makes the band 0.62 eV wide at half its height in the cold, and 0.71 eV at 300 K. The two states' parabolas cross 2.6 eV up, which is the classical barrier to capture without light. Any error in HSE06's gap passes into these energies. This capture is at the level (0/−1), 1.06 eV above the valence-band top and 5.02 eV below the conduction-band bottom. That isn't among the levels above, since the state at a charge of 0 misses being stable by 0.07 eV where it comes nearest. In that state, with one unpaired electron and 59% of the atoms' spin on one O, it has 6 O at 1.91 to 2.02 Å, where Hf had 7 O at 2.03 to 2.24 Å (of which 1 O is now 2.84 Å away), and lies 0.3 Å off the site. Stiff modes rule the phonons' mean energy, so the Huang–Rhys factor is a lower bound. The electron is taken from its band's edge, though by this method it first traps itself in this crystal, by 0.36 eV, which would lower the zero-phonon line by as much. In our tests in GaN, this method's emission peaks were 0.15 to 0.9 eV too low.", "O₂ is taken as no richer than at 1000 K and 1 bar, and all else is at 0 K. With the Fermi level less than 2.27 eV below the conduction-band bottom its energy is below zero, so it would form until it had pushed the Fermi level back.", "The remaining notes are on the crystal's structure and ground state.", "The crystal lies 20 meV per atom above another structure of this formula, a measured one (COD 1528988) in space group P2_1/c."]}, "run_times": {"this_property": ["Our DFT code, r²SCAN single point, 5 runs: from 13 s (12 atoms, 96 k-points) to 3.9 min (96 atoms, 1 k-point, spin-polarised) on 4 vCPUs, summing to 10 min.", "Our DFT code, HSE06 single point with band energies (12 atoms, 36 k-points, bands at 10 k-points): 60 s on 16 vCPUs (AMD EPYC).", "Our DFT code, r²SCAN single point with band energies (12 atoms, 128 k-points, bands at 4 k-points): 17 s on 4 vCPUs (AMD EPYC).", "Our DFT code, r²SCAN DFPT Γ-point phonons, permittivity and Born charges with their ground state (12 atoms, 96 k-points, further k-points of its own for the field's response): 32 s on 16 vCPUs (AMD EPYC).", "pydefect, finite-size charge corrections, 28 runs: 2 to 3 s each on 4 vCPUs, summing to 58 s.", "Its runs, timed or not, include those on the perfect crystal, and any on an element, but not those behind its hull of competing phases."]}}